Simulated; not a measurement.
{"formula": "C3H11MnNO8P2", "space_group": "P-1", "property": "magnetic ground state among collinear orders", "method": {"name": "r²SCAN+U+rVV10 (U = 1.7 eV on Mn)", "program": "dft", "known_error": "On oxides and halides with a U in our tests, it told rightly whether a magnet has a net moment or is an antiferromagnet in 158 of 184, missed measured ordered moments by 0.3 μB on average, and gave an order to 10 of 11 that really have none. Its competing phases and elements may have used any of our builds. Put on one zero, their energies agreed within 0.13 meV per atom in nine of ten, but about one magnetic run in fifty ended in another state."}, "notes": ["The moments are spins alone, and a site's is that within a sphere whose radius is about 0.4 of its atom's shortest bond.", "A label such as O6 counts that element's sites, in the structure's order.", "In our tests on oxides of divalent Mn or Ni, the gap in r²SCAN with a U was mostly too narrow, by up to 1.8 eV."], "caution": "Some of these results are doubtful; see the notes after them.", "structure": {"cell": {"a": 5.546, "b": 8.867, "c": 9.581, "alpha": 92.91, "beta": 104, "gamma": 98.36}, "sites": [["N", "2i", 0.1817, 0.1978, 0.225], ["H", "2i", 0.0926, 0.9863, 0.8835], ["H", "2i", 0.0933, 0.0778, 0.662], ["H", "2i", 0.1018, 0.2435, 0.3016], ["H", "2i", 0.1982, 0.0318, 0.4191], ["H", "2i", 0.1498, 0.2578, 0.1356], ["H", "2i", 0.2288, 0.7063, 0.0209], ["H", "2i", 0.2238, 0.9904, 0.1309], ["H", "2i", 0.3727, 0.2133, 0.2711], ["H", "2i", 0.387, 0.5876, 0.8992], ["H", "2i", 0.4195, 0.3446, 0.9565], ["H", "2i", 0.4523, 0.0562, 0.6482], ["Mn", "2i", 0.3847, 0.4023, 0.6194], ["C", "2i", 0.0979, 0.9506, 0.3265], ["C", "2i", 0.0956, 0.0307, 0.1886], ["C", "2i", 0.2186, 0.8065, 0.3426], ["P", "2i", 0.0734, 0.6465, 0.2033], ["P", "2i", 0.2247, 0.7475, 0.5261], ["O", "2i", 0.0462, 0.3081, 0.4697], ["O", "2i", 0.069, 0.7161, 0.0539], ["O", "2i", 0.2016, 0.404, 0.7967], ["O", "2i", 0.2479, 0.5299, 0.2265], ["O", "2i", 0.3506, 0.882, 0.6362], ["O", "2i", 0.391, 0.6215, 0.5428], ["O", "2i", 0.4548, 0.6825, 0.9618], ["O", "2i", 0.4765, 0.8313, 0.3314]], "relaxed_in": "r²SCAN+U+rVV10 (U = 1.7 eV on Mn)", "starting_structure": "a measured one from the Crystallography Open Database"}, "values": {"magnetic_order": "antiferromagnetic", "kind_of_order_is_decided_in_this_method": true, "net_moment_μB_per_formula_unit": 0.0, "site_moments_μB": {"Mn": [4.22, -4.22], "O6": [0.04, -0.04]}, "list_of_orders": [{"order": "the ground state's order (spins opposed in none of the Mn–Mn pairs at 3.32 Å, all at 4.93 Å, none at 7.17 Å and all at 7.69 Å)", "energy_meV_per_magnetic_atom": -1.5}, {"order": "spins opposed in none of the Mn–Mn pairs at 3.32 Å, all at 4.93 Å, all at 7.17 Å and all at 7.69 Å", "energy_meV_per_magnetic_atom": -1.5}, {"order": "spins opposed in none of the Mn–Mn pairs at 3.32 Å, all at 4.93 Å, none at 7.17 Å and none at 7.69 Å", "energy_meV_per_magnetic_atom": -1.5}, {"order": "spins opposed in none of the Mn–Mn pairs at 3.32 Å, all at 4.93 Å, all at 7.17 Å and none at 7.69 Å", "energy_meV_per_magnetic_atom": -1.5}, {"order": "spins opposed in all of the Mn–Mn pairs at 3.32 Å, none at 4.93 Å, all at 7.17 Å and all at 7.69 Å", "energy_meV_per_magnetic_atom": -1.4}, {"order": "parallel spins", "energy_meV_per_magnetic_atom": 0}]}, "ground_state": {"method": "r²SCAN+U+rVV10", "program": "dft", "energy_above_hull_meV_per_atom": 112}, "notes_on_the_results": {"notes": ["By their coarse meshes of k-points, the list's energies can be several meV off.", "Spins are parallel out to 3.32 Å, and opposed in all of the Mn–Mn pairs at 4.93 Å and in all at 5.55 Å. The spins form alternating (1 −2 0) layers, 3.7 Å apart.", "This is the lowest state found from 16 collinear starts. The list's distances and energies, per Mn, are from rougher runs with fewer k-points, on the structure relaxed from parallel spins. With the full k-points, and relaxed only where that promised a gain, this state lies 1.5 meV per Mn below parallel spins. Relaxing this order promised next to no gain, so its structure is the one to which the parallel start relaxed. The list leaves out further states, from −1.4 up."]}}